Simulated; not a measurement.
{"formula": "YCoAl2", "space_group": "Cmmm", "property": "electric field gradients and quadrupole couplings", "method": {"name": "r²SCAN", "program": "dft", "known_error": "In our tests on 74 crystals, none a known magnet or with a U, 83 quadrupole couplings lay typically 10% from the measured ones, but small ones can be far off, and in four salts with nearly degenerate d orbitals Fe's Mössbauer splittings were mostly 1.6 to 3 times too large."}, "notes": ["The gradients are for atoms at rest. Vzz is the tensor's principal value of largest size. A coupling is the size of eQVzz/h, for the isotope's tabulated quadrupole moment Q (Stone, IAEA, INDC(NDS)-0833, 2021). A site's number counts its element's sites in the structure's order.", "The gradients are those of the magnetic state, whose order, uneven filling of the orbitals or slight distortion can give a site a gradient or an asymmetry that the structure's symmetry forbids. Where it makes a site's atoms differ, the largest is given. An NQR line leaves out the hyperfine field of that order, which would split it.", "The remaining notes are on the crystal's structure and ground state.", "r²SCAN puts the magnetic metals Cr, Fe and Co too low in energy beside many of their compounds, so one that has been made can seem unstable, most of all where that element is among its competing phases.", "r²SCAN can give a metal moments that are too large, or that the real one lacks, and can choose the wrong order."], "caution": "Some of these results are doubtful; see the notes after them.", "structure": {"cell": {"a": 4.142, "b": 18.084, "c": 3.934}, "sites": [["Y", "4i", 0, 0.3573, 0], ["Co", "4j", 0, 0.0734, 0.5], ["Al", "2a", 0, 0, 0], ["Al", "2c", 0.5, 0, 0.5], ["Al", "4j", 0, 0.2081, 0.5]], "relaxed_in": "r²SCAN", "starting_structure": "a calculated one from the Open Quantum Materials Database"}, "values": {"sites": {"Y": {"Vzz_1e21_V_per_m2": 3.59, "asymmetry": 0.07}, "Co": {"Vzz_1e21_V_per_m2": -5.18, "asymmetry": 0.12, "isotope": "59Co", "quadrupole_coupling_size_MHz": 52.6, "highest_NQR_line_MHz": 11.3}, "Al1": {"Vzz_1e21_V_per_m2": 4.13, "asymmetry": 0.5, "Vzz_axis": "along a", "isotope": "27Al", "quadrupole_coupling_size_MHz": 14.6, "highest_NQR_line_MHz": 4.21}, "Al2": {"Vzz_1e21_V_per_m2": 4.09, "asymmetry": 0.42, "Vzz_axis": "along c", "isotope": "27Al", "quadrupole_coupling_size_MHz": 14.5, "highest_NQR_line_MHz": 4.21}, "Al3": {"Vzz_1e21_V_per_m2": 3.21, "asymmetry": 0.58, "Vzz_axis": "along c", "isotope": "27Al", "quadrupole_coupling_size_MHz": 11.4, "highest_NQR_line_MHz": 3.23}}}, "ground_state": {"method": "r²SCAN", "program": "dft", "energy_above_hull_meV_per_atom": 69, "magnetic_order": "antiferromagnetic"}, "notes_on_the_results": {"notes": ["By Löwdin's projections, Al1's p orbital along the axis of Vzz holds 0.67 electrons, and the two across it 0.87 each on average; Al2's p orbital along the axis of Vzz holds 0.65 electrons, and the two across it 0.87 each on average; Al3's p orbital along the axis of Vzz holds 0.76 electrons, and the two across it 0.86 each on average. These counts move charge from anions to cations, so they compare only between sites with like neighbours, and to about 0.03 electron. In our tests such counts followed large changes of a gradient, but not always those of about 10%.", "At Y and Co, a coarser mesh of k-points may change the gradient by up to a quarter, or by 0.04 × 10²¹ V/m² where it is small.", "The remaining notes are on the crystal's structure and ground state.", "Another structure of this formula, one from the Materials Project in space group Cmcm, lies 54 meV per atom below the crystal."]}, "run_times": {"this_property": ["r²SCAN single point with electric field gradients, 2 runs (16 atoms, spin-polarised): 30 s (324 k-points) and 4.6 min (640 k-points) on 16 vCPUs.", "r²SCAN single point (16 atoms, 324 k-points, spin-polarised): 2.2 min on 16 vCPUs (Intel Xeon).", "Together these used 1.9 vCPU-hours."]}}